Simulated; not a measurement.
{"material": "amorphous Nb₀.₈Ge₀.₂O₂.₄ on 4H-SiC", "family": "amorphous insulators on GaN and silicon carbide", "design": {"channel": "4H-SiC", "host": "Nb", "guest": "Ge", "share": 0.2, "nitrogen": 0}, "what": "band alignment of amorphous Nb₀.₈Ge₀.₂O₂.₄ on 4H-SiC(0001)", "method": "The line-up is the mean of 10 stacks in r²SCAN, and the insulator's edges are the median of 6 vibrating cells in dielectric-dependent PBE0. All were quenched with the learned potential PET-MAD. The channel's edges are HSE06's, with spin–orbit coupling. The code is our DFT code, but for the channel's lattice and spin–orbit shift and the permittivity, which are VASP's. The interfaces are abrupt, with no interlayer. A stack has a gap if r²SCAN gives it over 0.3 eV at its one k-point. The others are averaged in, and the barriers are unsound if they are the majority. The optical permittivity is from r²SCAN in VASP.", "check_against_measurements": {"summary": "Barriers for holes were compared with 18 photoemission values from three groups, mostly of simple oxides on GaN. A change of insulator within one group's values was 0.63 eV off, against 1.03 eV for predicting no change, but among the metal oxides alone it was hardly better than predicting no change. Barriers for electrons failed the same check (1.6 eV off, no better than no change), and oxynitrides, the interface's own dipole and the other properties are unchecked.", "properties": {"barrier for holes": {"bar": "missed, with an error in a change of 0.63 eV, where 0.5 was allowed and predicting no change gives 1.03", "least_change_taken_as_resolved": "0.65 eV"}}, "failed": {"barrier for electrons": "an error in a change of 1.63 eV, against a bar of 0.50 and 1.60 for predicting no change"}}, "known_limit": "Against 12 measured cases on GaN and SiC, ten of this method's conduction edges were within about 0.8 eV, as often high as low. MgO's was about 3 eV too low, and that of an oxide of Al and Ti 1.5 eV too high. So a change in the barrier for electrons between insulators was no better than predicting none.", "caveats": ["By our own rule, a cell is partly crystallised if its cations' strongest Bragg peak is over half a perfect crystal's. Glassy ones have 0.15 to 0.4 of it, and some lie between.", "The hybrid's gaps of these glasses can miss those of real films by about 2 eV either way. Silica's is 9.9 eV against a measured 8.9 (Afanas'ev and Stesmans, 2000), and MgO's barriers on GaN are 2.3 eV for holes and 0.1 for electrons, against a measured 1.2 and 2.8 (Supardan and colleagues, 2019)."], "percent_of_stacks_with_a_gap": 100.0, "channel_gap_ev": 3.137, "values": {"electron_barrier_ev": -0.08, "hole_barrier_ev": 2.569, "insulator_gap_ev": 5.626}, "standard_errors_of_sampling": {"electron_barrier_ev": 0.12, "hole_barrier_ev": 0.135, "insulator_gap_ev": 0.074}, "partly_crystallised_but_counted_with_the_rest": {"stacks": "0 of 10", "cells_of_the_glass": "0 of 6"}, "definitions": "The barrier for holes is the channel's valence edge less the insulator's, and that for electrons is the insulator's conduction edge less the channel's. By our own rule, the glass's valence edge passes over one filled level for every 20 anions, which in oxides usually puts it 0.2 to 0.7 eV under the highest, and with nitrogen can put it further. Its conduction edge passes over up to as many empty levels that are spread over fewer than ten atoms.", "run_times": ["r²SCAN and HSE06 on the channel's crystal in our DFT code (8 atoms): 8 s on 16 vCPUs (Intel Xeon).", "melt, quench and vibrations of the glass with PET-MAD, 6 runs (102 atoms): 1,101 to 1,796 s each on 4 vCPUs (AMD EPYC, Intel Xeon).", "r²SCAN relaxation of the glass in our DFT code, 6 runs (102 atoms): 315 to 978 s each on 16 vCPUs (AMD EPYC, Intel Xeon).", "levels of the glass in our DFT code, once with HSE06 and twice with dielectric-dependent PBE0, 6 runs (102 atoms): 487 to 1,802 s each on 16 vCPUs (Intel Xeon).", "melt and quench of the insulator on the channel with PET-MAD, 10 runs (282 atoms): 559 to 1,626 s each on 16 vCPUs (AMD EPYC, Intel Xeon).", "r²SCAN relaxation of the stack in our DFT code, 10 runs (378 atoms): 325 to 1,506 s each on 16 vCPUs (Intel Xeon)."]}